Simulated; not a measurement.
{"formula": "Al5C3N", "space_group": "P6_3/mmc", "property": "point defect", "of": {"defect": "C on N's site"}, "method": {"name": "HSE06 supercell at one k-point, with the atoms held where r²SCAN left them after a search in PBEsol, and corrected for its size", "program": "VASP 6.6.1, with our DFT code for the band gap and the permittivities, and pydefect 0.10.1 for the correction", "known_error": "This sort of defect wasn't checked systematically, but donors' levels deeper than 0.1 eV were 0.3 eV from measured ones on average, and anion vacancies' 0.5 eV; it binds localised holes less deeply than our study in r²SCAN, by up to 2 eV in the widest gaps."}, "notes": ["Charges from +1 to −1 were calculated, in a supercell of 126 atoms whose images lie 8.8 Å apart. There, at one mean-value k-point, away from Γ, VASP relaxed six defect structures with PBEsol, and then, with r²SCAN, the best at each charge that the defect held. A relaxation stops, often at its first step in the second functional, once it is predicted to gain under 4 meV more in the first or 8 meV in the second, and that gain is counted. One that runs out of steps may have up to 50 meV left. The size correction (after Kumagai and Oba) uses a static permittivity of 14 to 25 by axis.", "The remaining notes are on the crystal's structure and ground state.", "A measured crystal that otherwise matches it is reported with a distortion to a lower symmetry, which the calculated one lacks.", "The gap in r²SCAN is typically 20 to 30% too narrow, by our tests."], "caution": "Some of these results are doubtful; see the notes after them.", "values": {"stable_charges": null, "transition_levels": null}, "structure": {"cell": {"a": 3.328, "c": 20.806}, "sites": [["Al", "2c", "1/3", "2/3", 0.25], ["Al", "4e", 0, 0, 0.1541], ["Al", "4f", "1/3", "2/3", 0.0479], ["C", "2a", 0, 0, 0], ["C", "4f", "1/3", "2/3", 0.14], ["N", "2b", 0, 0, 0.25]], "relaxed_in": "r²SCAN", "starting_structure": "a measured one from the Crystallography Open Database"}, "ground_state": {"method": "r²SCAN", "program": "our DFT code", "energy_above_hull_meV_per_atom": 47, "magnetic_order": "none"}, "notes_on_the_results": {"notes": ["VASP then ran HSE06 on three of the defect's structures and on the perfect cell, with the atoms held. Those are the states that were stable in r²SCAN or might become so, and the hybrid hasn't tested any other charge. The valence-band top is the perfect cell's highest level, moved by r²SCAN's step from its k-point to the true top, and the gap of 2.3 eV is HSE06's by our DFT code.", "Its levels in HSE06 aren't settled, since not every run finished soundly.", "Counting from the valence-band top, the study from r²SCAN's energies, in the same gap, has (0/−1) at 0.40 eV. That study's energy at a charge of 0 isn't plain r²SCAN's, whose self-interaction tends to spread a carrier. The trapped hole's energy is taken from its orbital, as calculated in the same structure without that carrier.", "These further numbers aren't settled. By HSE06's own states, at 0 and −1, (0/−1) lies 0.38 eV above the valence-band top.", "The remaining notes are on the crystal's structure and ground state.", "The crystal's relaxation began in space group P6_3mc with 18 atoms in the primitive cell, and ended within 0.03 Å of the higher symmetry of space group P6_3/mmc."]}, "run_times": {"this_property": ["Our DFT code, r²SCAN single point (18 atoms, 98 k-points): 6 s on 4 vCPUs (AMD EPYC).", "Our DFT code, HSE06 single point with band energies (18 atoms, 98 k-points, bands at 1 k-point): 44 s on 16 vCPUs (AMD EPYC).", "Our DFT code, r²SCAN single point with band energies (18 atoms, 162 k-points, bands at 4 k-points): 10 s on 4 vCPUs (AMD EPYC).", "Our DFT code, r²SCAN DFPT Γ-point phonons, permittivity and Born charges with their ground state (18 atoms, 128 k-points, further k-points of its own for the field's response): 25 s on 16 vCPUs (AMD EPYC).", "pydefect, finite-size charge corrections, 12 runs: 2 to 4 s each on 4 vCPUs (Intel Xeon), summing to 30 s.", "Its runs, timed or not, include those on the perfect crystal, and the semilocal search for the defect's structures."]}}